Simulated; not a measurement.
{"formula": "RuV5Te12", "space_group": "C2/m", "property": "relaxed structure and formation energy", "method": {"name": "r²SCAN+rVV10", "program": "dft", "known_error": "On layered crystals in our tests, it missed measured formation enthalpies by 0.08 eV per atom and volumes by 1.9% on average. Its competing phases and elements may have used any of our builds. Put on one zero, their energies agreed within 0.13 meV per atom in nine of ten, but about one magnetic run in fifty ended in another state."}, "notes": ["A learned potential took the relaxation's first steps, and DFT finished it. No distortion of lower symmetry was looked for, except any that an order of spins or orbitals brings, so the crystal may be unstable against one.", "The values with spin–orbit coupling rest on a further run, with no atom moved and the spins started along c. All the others leave it out.", "The hull is built from a list of measured and predicted phases of these elements, in the same method. Most of those were relaxed by a learned potential and then loosely by DFT, which in a few left the potential's cell as it was.", "In our tests the cohesive energies of 22 transition metals missed by 0.4 eV per atom on average, and a compound carries its elements' errors in proportion.", "The states at the Fermi level are averaged over about 0.1 eV.", "A label such as V1 counts that element's sites, in the structure's order.", "The formation energy is relative to hcp Ru, bcc V and trigonal Te.", "Our list of phases has no other structure of this formula, so none was compared.", "r²SCAN+rVV10 can give a metal moments that are too large, or that the real one lacks, and can choose the wrong order."], "caution": "Some of these results are doubtful; see the notes after them.", "values": {"formation_energy_eV_per_atom": -0.396, "energy_above_hull_meV_per_atom": 129, "cohesive_energy_eV_per_atom": 3.81, "band_gap_eV": 0.0, "states_at_fermi_level_per_eV_per_atom": 0.52, "unenhanced_sommerfeld_coefficient_mJ_per_K2_per_mol_of_atoms": 1.22, "density_g_per_cm3": 6.72, "volume_Å3_per_atom": 25.89, "magnetic_order": "ferromagnetic", "kind_of_order_is_decided_in_this_method": false, "net_moment_μB_per_formula_unit": 7.28, "formation_energy_with_spin_orbit_eV_per_atom": -0.396, "band_gap_with_spin_orbit_eV": 0.0, "states_at_fermi_level_with_spin_orbit_per_eV_per_atom": 0.54, "dimensions_of_bonding": 2, "is_polar": false, "nearest_neighbours_Å": {"V–Te": 2.59, "Ru–Te": 2.63}, "neighbours": {"Ru": "6 Te (2 at 2.63 and 4 at 2.70 Å) and 2 V at 3.29 Å [RuTe₆ octahedron, angles 80 to 100°]", "V1 and V3": "6 Te at 2.65 to 2.75 Å [VTe₆ octahedron, angles 82 to 102°]", "V2": "6 Te (2 at 2.59, 2 at 2.75 and 2 at 2.79 Å) and 1 Ru at 3.29 Å [VTe₆ octahedron, angles 75 to 106°]", "Te1": "3 V (1 at 2.71 and 2 at 2.75 Å)", "Te2": "1 Ru at 2.63 Å and 2 V at 2.79 Å", "Te3": "3 V (1 at 2.65, 1 at 2.72 and 1 at 2.74 Å)", "Te4": "2 V at 2.59 and 2.75 Å and 1 Ru at 2.70 Å"}, "shortest_distances_of_other_pairs_Å": {"V–V": 3.39}, "lowest_mixture_of_other_formulas": [{"formula": "VTe2", "space_group": "Pa-3", "share_of_atoms": 0.833, "formation_energy_eV_per_atom": -0.547, "structure_is_by_analogy": true}, {"formula": "RuTe2", "space_group": "Pnnm", "share_of_atoms": 0.167, "formation_energy_eV_per_atom": -0.413, "structure_is_from": "the Materials Project"}], "energy_above_that_mixture_meV_per_atom": 129}, "structure": {"cell": {"a": 6.434, "b": 11.018, "c": 13.298, "beta": 98.7}, "sites": [["Ru", "2a", 0, 0, 0], ["V", "2d", 0, 0.5, 0.5], ["V", "4g", 0, 0.2986, 0], ["V", "4h", 0, 0.1856, 0.5], ["Te", "4i", 0.1173, 0, 0.3817], ["Te", "4i", 0.3144, 0, 0.8948], ["Te", "8j", 0.1312, 0.3374, 0.3689], ["Te", "8j", 0.2172, 0.1579, 0.1319]], "relaxed_in": "r²SCAN+rVV10", "before_relaxation": {"source": "a calculated one from the Alexandria database", "space_group": "C2/m", "cell": {"a": 6.303, "b": 10.729, "c": 14.54, "beta": 98.43}, "sites": [["Ru", "2a", 0, 0, 0], ["V", "2d", 0, 0.5, 0.5], ["V", "4g", 0, 0.303, 0], ["V", "4h", 0, 0.1678, 0.5], ["Te", "4i", 0.1264, 0, 0.38], ["Te", "4i", 0.3121, 0, 0.8937], ["Te", "8j", 0.1276, 0.3336, 0.3794], ["Te", "8j", 0.2186, 0.1601, 0.1245]]}}, "notes_on_the_results": {"notes": ["Another state ties with parallel spins, which are shown by convention.", "Through its 6 Te, Ru shares edges with 6 V. Through their 6 Te, V1 and V3 each share edges with 6 V. Through its 6 Te, V2 shares edges with 3 Ru and 3 V.", "The strongest bonds, judged by their lengths, form layers, and the shortest contact between those is Te–Te at 3.81 Å.", "The magnetic order is undecided, since the lowest states are too close to rank with confidence."]}, "run_times": {"relaxation_and_ground_state": ["The learned potential PET-OMat, first guess at the structure, which DFT may not use (18 atoms): 7 s on 4 vCPUs (Intel Xeon).", "r²SCAN+rVV10 single point, 53 runs: from 13 s (18 atoms, 96 k-points, light settings) to 3.5 min (36 atoms, 60 k-points, spin-polarised, light settings) on 16 vCPUs, summing to 56 min.", "r²SCAN+rVV10 relaxation, 11 runs (spin-polarised): from 61 s (18 atoms, 108 k-points, 2 steps) to 8.2 min (36 atoms, 128 k-points, 5 steps) on 16 vCPUs, summing to 40 min.", "r²SCAN+rVV10 single point with band energies (18 atoms, 216 k-points, bands at 145 k-points, spin-polarised): 3.3 min on 16 vCPUs (Intel Xeon).", "r²SCAN+rVV10 single point with density of states (18 atoms, 50 k-points, 400-point k-mesh for the density of states, spin-polarised): 2.9 min on 16 vCPUs (Intel Xeon).", "r²SCAN+rVV10+SOC single point with density of states (18 atoms, 50 k-points, 400-point k-mesh for the density of states): 3.7 min on 16 vCPUs (Intel Xeon).", "Together these used 28 vCPU-hours."]}}